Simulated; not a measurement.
{"formula": "SiC", "space_group": "P6_3mc", "property": "surface energy and band edges", "of": {"face": "(1 0 -1 1)", "terminations": ["2 C, with 2 Si at 0.33 Å and C at 0.44 Å beneath it as cut", "2 Si, with 2 C at 0.33 Å and Si at 0.44 Å beneath it as cut"]}, "method": {"name": "r²SCAN on a slab", "program": "dft"}, "notes": ["The cut breaks 14.8 Si–C (1.88 to 1.89 Å) bonds per nm², for the two new faces together.", "The slab's two sides differ, so its energy and stress are their means, and any pair of numbers is in the order of the terminations.", "The slab is bare and stoichiometric. A learned potential (PET-OMat) chose its cut.", "The remaining notes are on the crystal's structure and ground state.", "The gap in r²SCAN is typically 20 to 30% too narrow, by our tests."], "caution": "Some of these results are doubtful; see the notes after them.", "values": {"mean_surface_energy_J_per_m2": null, "ionisation_energy_eV": null, "electron_affinity_eV": null}, "structure": {"cell": {"a": 3.079, "c": 15.106}, "sites": [["Si", "2a", 0, 0, 0], ["Si", "2b", "1/3", "2/3", 0.1668], ["Si", "2b", "1/3", "2/3", 0.8333], ["C", "2a", 0, 0, 0.3746], ["C", "2b", "1/3", "2/3", 0.0418], ["C", "2b", "1/3", "2/3", 0.7083]], "relaxed_in": "r²SCAN", "starting_structure": "a measured one from the Crystallography Open Database", "slab": {"atoms": 144, "thickness_A": 15.8, "surface_cell": {"a": 6.16, "b": 15.42, "gamma": 84.3}}}, "ground_state": {"method": "r²SCAN", "program": "dft", "energy_above_hull_meV_per_atom": 0, "magnetic_order": "none"}, "notes_on_the_results": {"notes": ["As cut, the slab has an electric field inside, from a polar cut or from charge that passes between its sides, and it wasn't relaxed. Another termination of this face needn't have one. Such a field tilts a slab's levels, and makes its energy depend on its thickness. So its figures are unreliable, and none is given as a value.", "The remaining notes are on the crystal's structure and ground state.", "One structure of this formula that might lie lower, SiC (a second form in space group R3m, with 98 atoms in its primitive cell), went uncalculated, so the energy above the hull may be too low."], "on_the_method": {"known_error": "None applies, since it gives no value."}}, "run_times": {"this_property": ["The learned potential PET-OMat, screening and relaxations of candidate slabs, 5 runs: from 42 s (at most 128 atoms, 1 face) to 7.5 min (at most 128 atoms, 12 faces) on 16 vCPUs, summing to 14 min.", "r²SCAN relaxation in a fixed cell, 8 runs (cell with vacuum): from 1.7 min (84 atoms, 8 k-points, 4 steps) to 12 min (144 atoms, 18 k-points, 4 steps) on 16 vCPUs, summing to 44 min.", "r²SCAN single point, 16 runs: from 12 s (24 atoms, 324 k-points, cell with vacuum) to 23 min (144 atoms, 36 k-points, cell with vacuum) on 16 vCPUs, summing to 54 min.", "r²SCAN single point, 7 runs: from 3 s (12 atoms, 98 k-points) to 36 s (24 atoms, 80 k-points) on 4 vCPUs (AMD EPYC), summing to 2.3 min.", "r²SCAN single point with band energies, 2 runs (cell with vacuum): 5.0 min (132 atoms, 12 k-points, bands at 18 k-points) and 12 min (144 atoms, 36 k-points, bands at 14 k-points) on 16 vCPUs (AMD EPYC).", "r²SCAN single point with band energies, 2 runs (12 atoms, bands at 1 k-point): 4 s (128 k-points) and 4 s (98 k-points) on 4 vCPUs (AMD EPYC).", "HSE06 single point, 3 runs: from 20 s (12 atoms, 128 k-points) to 31 min (84 atoms, 8 k-points, cell with vacuum) on 16 vCPUs, summing to 38 min.", "HSE06 single point, unfinished (96 atoms, 8 k-points, cell with vacuum): 5.0 h on 16 vCPUs (AMD EPYC).", "Together these used 125 vCPU-hours.", "These runs were for 6 cuts of its faces together."]}}